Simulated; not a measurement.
{"material": "amorphous Ta₀.₈Zr₀.₂O₂.₄ on 4H-SiC", "family": "amorphous insulators on GaN and silicon carbide", "design": {"channel": "4H-SiC", "host": "Ta", "guest": "Zr", "share": 0.2, "nitrogen": 0}, "what": "one periodic stack of amorphous Ta₀.₈Zr₀.₂O₂.₄ and 4H-SiC(0001), with two interfaces", "formula": "Ta20Zr5C120H24O72Si120", "method": "Quenched from the melt with the learned potential PET-MAD, and partly relaxed in r²SCAN with the channel's inner planes held. The barriers use this stack's line-up, HSE06 edges for the channel, and dielectric-dependent PBE0 edges for the vibrating glass. The channel is two mirrored halves, whose backs are capped with hydrogen and face each other across a gap.", "check_against_measurements": {"summary": "Barriers for holes were compared with 18 photoemission values from three groups, mostly of simple oxides on GaN. A change of insulator within one group's values was 0.63 eV off, against 1.03 eV for predicting no change, but among the metal oxides alone it was hardly better than predicting no change. Barriers for electrons failed the same check (1.6 eV off, no better than no change), and oxynitrides, the interface's own dipole and the other properties are unchecked.", "properties": {"barrier for holes": {"bar": "missed, with an error in a change of 0.63 eV, where 0.5 was allowed and predicting no change gives 1.03", "least_change_taken_as_resolved": "0.65 eV"}}, "failed": {"barrier for electrons": "an error in a change of 1.63 eV, against a bar of 0.50 and 1.60 for predicting no change"}}, "known_limit": "Against 12 measured cases on GaN and SiC, ten of this method's conduction edges were within about 0.8 eV, as often high as low. MgO's was about 3 eV too low, and that of an oxide of Al and Ti 1.5 eV too high. So a change in the barrier for electrons between insulators was no better than predicting none.", "caveats": ["By our own rule, a cell is partly crystallised if its cations' strongest Bragg peak is over half a perfect crystal's. Glassy ones have 0.15 to 0.4 of it, and some lie between.", "The hybrid's gaps of these glasses can miss those of real films by about 2 eV either way. Silica's is 9.9 eV against a measured 8.9 (Afanas'ev and Stesmans, 2000), and MgO's barriers on GaN are 2.3 eV for holes and 0.1 for electrons, against a measured 1.2 and 2.8 (Supardan and colleagues, 2019)."], "quench_ps": 13.8, "partly_crystallised": false, "strongest_bragg_peak_of_the_cations": 0.3, "barriers_ev": {"electrons": 0.262, "holes": 2.162}, "r2scan_gap_at_one_k_point_ev": 2.587, "largest_force_left_ev_angstrom": 0.038, "structure_from_learned_potential": {"lattice_angstrom": [[9.228, 5.328, 0.0], [-9.228, 5.328, 0.0], [0.0, 0.0, 44.493]], "sites_fractional": [["Si", 0.0, 0.4991, 0.6146], ["Si", 0.1635, 0.8313, 0.6155], ["Si", 0.9936, 0.9989, 0.6168], ["Si", 0.1701, 0.3333, 0.6183], ["Si", 0.3341, 0.6721, 0.6173], ["Si", 0.3323, 0.1681, 0.6152], ["Si", 0.496, 0.4991, 0.6176], ["Si", 0.665, 0.8402, 0.6175], ["Si", 0.4998, 0.0027, 0.615], ["Si", 0.6681, 0.341, 0.6156], ["Si", 0.833, 0.6676, 0.6145], ["Si", 0.8329, 0.1732, 0.6139], ["C", 0.1666, 0.6669, 0.6016], ["C", 0.3312, 0.0001, 0.6023], ["C", 0.1632, 0.1652, 0.6027], ["C", 0.3321, 0.5027, 0.6033], ["C", 0.4994, 0.8354, 0.6019], ["C", 0.4986, 0.3355, 0.6016], ["C", 0.6635, 0.6692, 0.6035], ["C", 0.831, 0.0028, 0.602], ["C", 0.6646, 0.1707, 0.6015], ["C", 0.8357, 0.5024, 0.6006], ["C", 0.9994, 0.8364, 0.6019], ["C", 0.0046, 0.335, 0.6017], ["Si", 0.1668, 0.6665, 0.5593], ["Si", 0.3328, 0.9999, 0.5595], ["Si", 0.1656, 0.1665, 0.5598], ["Si", 0.3329, 0.5004, 0.5602], ["Si", 0.4999, 0.8331, 0.5595], ["Si", 0.4998, 0.334, 0.5594], ["Si", 0.6652, 0.6669, 0.5601], ["Si", 0.8328, 0.0001, 0.5594], ["Si", 0.666, 0.1674, 0.5592], ["Si", 0.8338, 0.5003, 0.5588], ["Si", 0.0002, 0.8342, 0.5594], ["Si", 0.0017, 0.3338, 0.5593], ["C", 0.1667, 0.5, 0.5453], ["C", 0.3333, 0.8333, 0.5453], ["C", 0.1667, 1.0, 0.5453], ["C", 0.3333, 0.3333, 0.5453], ["C", 0.5, 0.6667, 0.5453], ["C", 0.5, 0.1667, 0.5453], ["C", 0.6667, 0.5, 0.5453], ["C", 0.8333, 0.8333, 0.5453], ["C", 0.6667, 1.0, 0.5453], ["C", 0.8333, 0.3333, 0.5453], ["C", 0.0, 0.6667, 0.5453], ["C", 0.0, 0.1667, 0.5453], ["Si", 0.1667, 0.5, 0.5027], ["Si", 0.3333, 0.8333, 0.5027], ["Si", 0.1667, 1.0, 0.5027], ["Si", 0.3333, 0.3333, 0.5027], ["Si", 0.5, 0.6667, 0.5027], ["Si", 0.5, 0.1667, 0.5027], ["Si", 0.6667, 0.5, 0.5027], ["Si", 0.8333, 0.8333, 0.5027], ["Si", 0.6667, 1.0, 0.5027], ["Si", 0.8333, 0.3333, 0.5027], ["Si", 0.0, 0.6667, 0.5027], ["Si", 0.0, 0.1667, 0.5027], ["C", 0.1667, 0.6667, 0.4886], ["C", 0.3333, 0.0, 0.4886], ["C", 0.1667, 0.1667, 0.4886], ["C", 0.3333, 0.5, 0.4886], ["C", 0.5, 0.8333, 0.4886], ["C", 0.5, 0.3333, 0.4886], ["C", 0.6667, 0.6667, 0.4886], ["C", 0.8333, 0.0, 0.4886], ["C", 0.6667, 0.1667, 0.4886], ["C", 0.8333, 0.5, 0.4886], ["C", 0.0, 0.8333, 0.4886], ["C", 0.0, 0.3333, 0.4886], ["Si", 0.1667, 0.6667, 0.4461], ["Si", 0.3333, 0.0, 0.4461], ["Si", 0.1667, 0.1667, 0.4461], ["Si", 0.3333, 0.5, 0.4461], ["Si", 0.5, 0.8333, 0.4461], ["Si", 0.5, 0.3333, 0.4461], ["Si", 0.6667, 0.6667, 0.4461], ["Si", 0.8333, 0.0, 0.4461], ["Si", 0.6667, 0.1667, 0.4461], ["Si", 0.8333, 0.5, 0.4461], ["Si", 0.0, 0.8333, 0.4461], ["Si", 0.0, 0.3333, 0.4461], ["C", 1.0, 0.5, 0.4321], ["C", 0.1667, 0.8333, 0.4321], ["C", 0.0, 0.0, 0.4321], ["C", 0.1667, 0.3333, 0.4321], ["C", 0.3333, 0.6667, 0.4321], ["C", 0.3333, 0.1667, 0.4321], ["C", 0.5, 0.5, 0.4321], ["C", 0.6667, 0.8333, 0.4321], ["C", 0.5, 1.0, 0.4321], ["C", 0.6667, 0.3333, 0.4321], ["C", 0.8333, 0.6667, 0.4321], ["C", 0.8333, 0.1667, 0.4321], ["Si", 1.0, 0.5, 0.3896], ["Si", 0.1667, 0.8333, 0.3896], ["Si", 0.0, 0.0, 0.3896], ["Si", 0.1667, 0.3333, 0.3896], ["Si", 0.3333, 0.6667, 0.3896], ["Si", 0.3333, 0.1667, 0.3896], ["Si", 0.5, 0.5, 0.3896], ["Si", 0.6667, 0.8333, 0.3896], ["Si", 0.5, 1.0, 0.3896], ["Si", 0.6667, 0.3333, 0.3896], ["Si", 0.8333, 0.6667, 0.3896], ["Si", 0.8333, 0.1667, 0.3896], ["C", 0.1667, 0.6667, 0.3754], ["C", 0.3333, 0.0, 0.3754], ["C", 0.1667, 0.1667, 0.3754], ["C", 0.3333, 0.5, 0.3754], ["C", 0.5, 0.8333, 0.3754], ["C", 0.5, 0.3333, 0.3754], ["C", 0.6667, 0.6667, 0.3754], ["C", 0.8333, 0.0, 0.3754], ["C", 0.6667, 0.1667, 0.3754], ["C", 0.8333, 0.5, 0.3754], ["C", 0.0, 0.8333, 0.3754], ["C", 0.0, 0.3333, 0.3754], ["H", 0.1667, 0.6667, 0.3513], ["H", 0.3333, 0.0, 0.3513], ["H", 0.1667, 0.1667, 0.3513], ["H", 0.3333, 0.5, 0.3513], ["H", 0.5, 0.8333, 0.3513], ["H", 0.5, 0.3333, 0.3513], ["H", 0.6667, 0.6667, 0.3513], ["H", 0.8333, 0.0, 0.3513], ["H", 0.6667, 0.1667, 0.3513], ["H", 0.8333, 0.5, 0.3513], ["H", 0.0, 0.8333, 0.3513], ["H", 0.0, 0.3333, 0.3513], ["Si", 0.0001, 0.5002, 0.0022], ["Si", 0.1707, 0.8376, 0.0015], ["Si", 0.0014, 0.9929, 0.9965], ["Si", 0.1672, 0.3431, 0.9979], ["Si", 0.3344, 0.6704, 0.0007], ["Si", 0.335, 0.1689, 0.9998], ["Si", 0.4995, 0.5073, 0.9998], ["Si", 0.6694, 0.8388, 0.9996], ["Si", 0.5017, 0.0047, 1.0], ["Si", 0.6671, 0.3373, 0.0007], ["Si", 0.8366, 0.6669, 0.0011], ["Si", 0.8348, 0.1668, 0.0001], ["C", 0.1683, 0.669, 0.015], ["C", 0.3368, 0.0043, 0.0147], ["C", 0.1657, 0.1688, 0.0108], ["C", 0.3337, 0.5036, 0.0147], ["C", 0.5022, 0.8379, 0.0138], ["C", 0.5001, 0.3382, 0.0136], ["C", 0.6698, 0.671, 0.0135], ["C", 0.8377, 0.0006, 0.0131], ["C", 0.6682, 0.1699, 0.0141], ["C", 0.8323, 0.5, 0.0149], ["C", 0.0016, 0.8331, 0.015], ["C", 0.9992, 0.3326, 0.0147], ["Si", 0.1672, 0.6671, 0.057], ["Si", 0.3341, 0.0008, 0.0568], ["Si", 0.1659, 0.1669, 0.0551], ["Si", 0.333, 0.5002, 0.0566], ["Si", 0.5004, 0.8342, 0.0565], ["Si", 0.4997, 0.3343, 0.0564], ["Si", 0.6672, 0.6678, 0.0563], ["Si", 0.8347, 0.9999, 0.0559], ["Si", 0.6669, 0.1672, 0.0566], ["Si", 0.8329, 0.4998, 0.0571], ["Si", 0.0001, 0.8337, 0.0567], ["Si", 0.0, 0.3327, 0.0567], ["C", 0.1667, 0.5, 0.0706], ["C", 0.3333, 0.8333, 0.0706], ["C", 0.1667, 1.0, 0.0706], ["C", 0.3333, 0.3333, 0.0706], ["C", 0.5, 0.6667, 0.0706], ["C", 0.5, 0.1667, 0.0706], ["C", 0.6667, 0.5, 0.0706], ["C", 0.8333, 0.8333, 0.0706], ["C", 0.6667, 1.0, 0.0706], ["C", 0.8333, 0.3333, 0.0706], ["C", 0.0, 0.6667, 0.0706], ["C", 0.0, 0.1667, 0.0706], ["Si", 0.1667, 0.5, 0.1132], ["Si", 0.3333, 0.8333, 0.1132], ["Si", 0.1667, 1.0, 0.1132], ["Si", 0.3333, 0.3333, 0.1132], ["Si", 0.5, 0.6667, 0.1132], ["Si", 0.5, 0.1667, 0.1132], ["Si", 0.6667, 0.5, 0.1132], ["Si", 0.8333, 0.8333, 0.1132], ["Si", 0.6667, 1.0, 0.1132], ["Si", 0.8333, 0.3333, 0.1132], ["Si", 0.0, 0.6667, 0.1132], ["Si", 0.0, 0.1667, 0.1132], ["C", 0.1667, 0.6667, 0.1274], ["C", 0.3333, 0.0, 0.1274], ["C", 0.1667, 0.1667, 0.1274], ["C", 0.3333, 0.5, 0.1274], ["C", 0.5, 0.8333, 0.1274], ["C", 0.5, 0.3333, 0.1274], ["C", 0.6667, 0.6667, 0.1274], ["C", 0.8333, 0.0, 0.1274], ["C", 0.6667, 0.1667, 0.1274], ["C", 0.8333, 0.5, 0.1274], ["C", 0.0, 0.8333, 0.1274], ["C", 0.0, 0.3333, 0.1274], ["Si", 0.1667, 0.6667, 0.1698], ["Si", 0.3333, 0.0, 0.1698], ["Si", 0.1667, 0.1667, 0.1698], ["Si", 0.3333, 0.5, 0.1698], ["Si", 0.5, 0.8333, 0.1698], ["Si", 0.5, 0.3333, 0.1698], ["Si", 0.6667, 0.6667, 0.1698], ["Si", 0.8333, 0.0, 0.1698], ["Si", 0.6667, 0.1667, 0.1698], ["Si", 0.8333, 0.5, 0.1698], ["Si", 0.0, 0.8333, 0.1698], ["Si", 0.0, 0.3333, 0.1698], ["C", 1.0, 0.5, 0.1838], ["C", 0.1667, 0.8333, 0.1838], ["C", 0.0, 0.0, 0.1838], ["C", 0.1667, 0.3333, 0.1838], ["C", 0.3333, 0.6667, 0.1838], ["C", 0.3333, 0.1667, 0.1838], ["C", 0.5, 0.5, 0.1838], ["C", 0.6667, 0.8333, 0.1838], ["C", 0.5, 1.0, 0.1838], ["C", 0.6667, 0.3333, 0.1838], ["C", 0.8333, 0.6667, 0.1838], ["C", 0.8333, 0.1667, 0.1838], ["Si", 1.0, 0.5, 0.2264], ["Si", 0.1667, 0.8333, 0.2264], ["Si", 0.0, 0.0, 0.2264], ["Si", 0.1667, 0.3333, 0.2264], ["Si", 0.3333, 0.6667, 0.2264], ["Si", 0.3333, 0.1667, 0.2264], ["Si", 0.5, 0.5, 0.2264], ["Si", 0.6667, 0.8333, 0.2264], ["Si", 0.5, 1.0, 0.2264], ["Si", 0.6667, 0.3333, 0.2264], ["Si", 0.8333, 0.6667, 0.2264], ["Si", 0.8333, 0.1667, 0.2264], ["C", 0.1667, 0.6667, 0.2405], ["C", 0.3333, 0.0, 0.2405], ["C", 0.1667, 0.1667, 0.2405], ["C", 0.3333, 0.5, 0.2405], ["C", 0.5, 0.8333, 0.2405], ["C", 0.5, 0.3333, 0.2405], ["C", 0.6667, 0.6667, 0.2405], ["C", 0.8333, 0.0, 0.2405], ["C", 0.6667, 0.1667, 0.2405], ["C", 0.8333, 0.5, 0.2405], ["C", 0.0, 0.8333, 0.2405], ["C", 0.0, 0.3333, 0.2405], ["H", 0.1667, 0.6667, 0.2646], ["H", 0.3333, 0.0, 0.2646], ["H", 0.1667, 0.1667, 0.2646], ["H", 0.3333, 0.5, 0.2646], ["H", 0.5, 0.8333, 0.2646], ["H", 0.5, 0.3333, 0.2646], ["H", 0.6667, 0.6667, 0.2646], ["H", 0.8333, 0.0, 0.2646], ["H", 0.6667, 0.1667, 0.2646], ["H", 0.8333, 0.5, 0.2646], ["H", 0.0, 0.8333, 0.2646], ["H", 0.0, 0.3333, 0.2646], ["Ta", 0.3421, 0.3119, 0.6809], ["O", 0.2015, 0.2682, 0.8882], ["O", 0.0855, 0.6689, 0.9221], ["O", 0.0056, 0.4923, 0.6522], ["O", 0.4024, 0.5646, 0.7182], ["O", 0.6589, 0.8471, 0.9624], ["O", 0.8765, 0.1222, 0.7004], ["O", 0.3263, 0.4195, 0.8394], ["Ta", 0.1051, 0.7188, 0.7718], ["Ta", 0.5006, 0.6711, 0.9341], ["O", 0.8352, 0.6658, 0.6506], ["O", 0.175, 0.8493, 0.9652], ["O", 0.3238, 0.1327, 0.7076], ["O", 0.9808, 0.9586, 0.717], ["Ta", 0.0056, 0.2338, 0.8803], ["O", 0.85, 0.6581, 0.9638], ["Ta", 0.7321, 0.4917, 0.7811], ["O", 0.2127, 0.6305, 0.7616], ["O", 0.168, 0.381, 0.9627], ["O", 0.4733, 0.7129, 0.818], ["Zr", 0.1949, 0.4453, 0.7411], ["O", 0.089, 0.7011, 0.8128], ["O", 0.8807, 0.5922, 0.8634], ["O", 0.5487, 0.4181, 0.8032], ["Ta", 0.84, 0.9278, 0.6883], ["O", 0.9174, 0.606, 0.7591], ["O", 0.7427, 0.7131, 0.6998], ["O", 0.4994, 0.5337, 0.9637], ["Zr", 0.9835, 0.1959, 0.7968], ["Ta", 0.6798, 0.7971, 0.807], ["O", 0.4995, 0.9989, 0.6518], ["O", 0.6029, 0.7686, 0.7663], ["O", 0.5389, 0.3826, 0.7], ["Zr", 0.758, 0.5262, 0.6838], ["O", 0.6546, 0.335, 0.9629], ["O", 0.0944, 0.4664, 0.7019], ["O", 0.1375, 0.1481, 0.7839], ["O", 0.2151, 0.285, 0.7159], ["Ta", 0.3532, 0.2937, 0.7976], ["O", 0.6652, 0.8645, 0.6545], ["O", 0.0394, 0.3798, 0.9105], ["O", 0.0095, 0.2859, 0.7559], ["O", 0.6356, 0.647, 0.9116], ["O", 0.7688, 0.6911, 0.7978], ["O", 0.3446, 0.1939, 0.8364], ["Ta", 0.9131, 0.3013, 0.6862], ["Zr", 0.1713, 0.081, 0.7393], ["O", 0.8571, 0.0737, 0.902], ["O", 0.1943, 0.5969, 0.8518], ["Ta", 0.7073, 0.0263, 0.9306], ["O", 0.386, 0.2111, 0.7631], ["O", 0.5724, 0.4704, 0.8686], ["Ta", 0.3818, 0.3085, 0.8709], ["O", 0.9963, 0.9524, 0.9607], ["Ta", 0.2822, 0.548, 0.8214], ["O", 0.1537, 0.8067, 0.6521], ["O", 0.1858, 0.3246, 0.6553], ["O", 0.9155, 0.7926, 0.9032], ["O", 0.6356, 0.8638, 0.7086], ["O", 0.67, 0.3152, 0.7606], ["O", 0.0041, 0.5007, 0.9663], ["O", 0.3062, 0.7842, 0.704], ["O", 0.4772, 0.4782, 0.6544], ["O", 0.8312, 0.4473, 0.8114], ["O", 0.3091, 0.4404, 0.782], ["O", 0.5115, 0.0236, 0.9624], ["Ta", 0.1386, 0.6636, 0.6801], ["O", 0.9636, 0.9833, 0.6538], ["O", 0.8366, 0.2009, 0.6499], ["O", 0.3574, 0.1651, 0.9632], ["O", 0.7983, 0.9974, 0.8011], ["O", 0.7284, 0.7771, 0.8506], ["O", 0.0166, 0.1726, 0.8417], ["Ta", 0.7504, 0.6585, 0.8773], ["O", 0.6381, 0.5421, 0.7476], ["O", 0.5383, 0.0466, 0.7101], ["O", 0.3357, 0.675, 0.9637], ["Ta", 0.4934, 0.8885, 0.6856], ["O", 0.6435, 0.1477, 0.9148], ["O", 0.0739, 0.4203, 0.8099], ["Ta", 0.1475, 0.5283, 0.9363], ["Ta", 0.981, 0.5171, 0.8406], ["O", 0.922, 0.3415, 0.8612], ["O", 0.8204, 0.1486, 0.9636], ["Ta", 0.591, 0.672, 0.7306], ["O", 0.4363, 0.2256, 0.9035], ["O", 0.5558, 0.8547, 0.9141], ["O", 0.3351, 0.6929, 0.6543], ["O", 0.3271, 0.5697, 0.9134], ["O", 0.3296, 0.1758, 0.652], ["O", 0.776, 0.3375, 0.7027], ["Ta", 0.0049, 0.7805, 0.9391], ["Ta", 0.515, 0.1874, 0.9389], ["O", 0.1759, 0.9072, 0.7574], ["O", 0.9763, 0.641, 0.6989], ["Zr", 0.5357, 0.2221, 0.726], ["O", 0.6828, 0.3701, 0.6512]]}, "structure_after_r2scan": {"lattice_angstrom": [[9.228, 5.328, 0.0], [-9.228, 5.328, 0.0], [0.0, 0.0, 44.493]], "sites_fractional": [["Si", 1.0, 0.4963, 0.6146], ["Si", 0.1634, 0.8287, 0.6158], ["Si", 0.9929, 0.9955, 0.6164], ["Si", 0.1682, 0.3304, 0.6182], ["Si", 0.334, 0.6692, 0.6167], ["Si", 0.3314, 0.1654, 0.615], ["Si", 0.4949, 0.4956, 0.6177], ["Si", 0.6641, 0.8375, 0.6171], ["Si", 0.4989, 0.9996, 0.615], ["Si", 0.6674, 0.3375, 0.6156], ["Si", 0.8331, 0.6635, 0.615], ["Si", 0.8324, 0.1706, 0.6138], ["C", 0.1662, 0.6647, 0.6016], ["C", 0.3306, 0.9978, 0.6024], ["C", 0.1624, 0.1628, 0.6027], ["C", 0.3315, 0.4999, 0.6033], ["C", 0.4989, 0.8331, 0.6015], ["C", 0.4981, 0.3328, 0.6017], ["C", 0.6637, 0.6666, 0.6039], ["C", 0.8308, 0.0007, 0.6019], ["C", 0.6639, 0.1677, 0.6015], ["C", 0.8352, 0.4992, 0.6006], ["C", 0.999, 0.8332, 0.6021], ["C", 0.0036, 0.3326, 0.6015], ["Si", 0.1666, 0.6661, 0.5593], ["Si", 0.3326, 0.9995, 0.5595], ["Si", 0.1653, 0.1659, 0.5598], ["Si", 0.3327, 0.4999, 0.5601], ["Si", 0.4999, 0.8328, 0.5593], ["Si", 0.4998, 0.3335, 0.5595], ["Si", 0.6653, 0.6664, 0.5602], ["Si", 0.8327, 0.9998, 0.5594], ["Si", 0.6658, 0.1669, 0.5592], ["Si", 0.8338, 0.4997, 0.5589], ["Si", 0.0002, 0.8336, 0.5595], ["Si", 0.0016, 0.3335, 0.5592], ["C", 0.1667, 0.5, 0.5453], ["C", 0.3333, 0.8333, 0.5453], ["C", 0.1667, 1.0, 0.5453], ["C", 0.3333, 0.3333, 0.5453], ["C", 0.5, 0.6667, 0.5453], ["C", 0.5, 0.1667, 0.5453], ["C", 0.6667, 0.5, 0.5453], ["C", 0.8333, 0.8333, 0.5453], ["C", 0.6667, 1.0, 0.5453], ["C", 0.8333, 0.3333, 0.5453], ["C", 0.0, 0.6667, 0.5453], ["C", 0.0, 0.1667, 0.5453], ["Si", 0.1667, 0.5, 0.5027], ["Si", 0.3333, 0.8333, 0.5027], ["Si", 0.1667, 1.0, 0.5027], ["Si", 0.3333, 0.3333, 0.5027], ["Si", 0.5, 0.6667, 0.5027], ["Si", 0.5, 0.1667, 0.5027], ["Si", 0.6667, 0.5, 0.5027], ["Si", 0.8333, 0.8333, 0.5027], ["Si", 0.6667, 1.0, 0.5027], ["Si", 0.8333, 0.3333, 0.5027], ["Si", 0.0, 0.6667, 0.5027], ["Si", 0.0, 0.1667, 0.5027], ["C", 0.1667, 0.6667, 0.4886], ["C", 0.3333, 0.0, 0.4886], ["C", 0.1667, 0.1667, 0.4886], ["C", 0.3333, 0.5, 0.4886], ["C", 0.5, 0.8333, 0.4886], ["C", 0.5, 0.3333, 0.4886], ["C", 0.6667, 0.6667, 0.4886], ["C", 0.8333, 0.0, 0.4886], ["C", 0.6667, 0.1667, 0.4886], ["C", 0.8333, 0.5, 0.4886], ["C", 0.0, 0.8333, 0.4886], ["C", 0.0, 0.3333, 0.4886], ["Si", 0.1667, 0.6667, 0.4461], ["Si", 0.3333, 0.0, 0.4461], ["Si", 0.1667, 0.1667, 0.4461], ["Si", 0.3333, 0.5, 0.4461], ["Si", 0.5, 0.8333, 0.4461], ["Si", 0.5, 0.3333, 0.4461], ["Si", 0.6667, 0.6667, 0.4461], ["Si", 0.8333, 0.0, 0.4461], ["Si", 0.6667, 0.1667, 0.4461], ["Si", 0.8333, 0.5, 0.4461], ["Si", 0.0, 0.8333, 0.4461], ["Si", 0.0, 0.3333, 0.4461], ["C", 1.0, 0.5, 0.4321], ["C", 0.1667, 0.8333, 0.4321], ["C", 0.0, 0.0, 0.4321], ["C", 0.1667, 0.3333, 0.4321], ["C", 0.3333, 0.6667, 0.4321], ["C", 0.3333, 0.1667, 0.4321], ["C", 0.5, 0.5, 0.4321], ["C", 0.6667, 0.8333, 0.4321], ["C", 0.5, 1.0, 0.4321], ["C", 0.6667, 0.3333, 0.4321], ["C", 0.8333, 0.6667, 0.4321], ["C", 0.8333, 0.1667, 0.4321], ["Si", 1.0, 0.5, 0.3896], ["Si", 0.1667, 0.8333, 0.3896], ["Si", 0.0, 0.0, 0.3896], ["Si", 0.1667, 0.3333, 0.3896], ["Si", 0.3333, 0.6667, 0.3896], ["Si", 0.3333, 0.1667, 0.3896], ["Si", 0.5, 0.5, 0.3896], ["Si", 0.6667, 0.8333, 0.3896], ["Si", 0.5, 1.0, 0.3896], ["Si", 0.6667, 0.3333, 0.3896], ["Si", 0.8333, 0.6667, 0.3896], ["Si", 0.8333, 0.1667, 0.3896], ["C", 0.1667, 0.6667, 0.3754], ["C", 0.3333, 0.0, 0.3754], ["C", 0.1667, 0.1667, 0.3754], ["C", 0.3333, 0.5, 0.3754], ["C", 0.5, 0.8333, 0.3754], ["C", 0.5, 0.3333, 0.3754], ["C", 0.6667, 0.6667, 0.3754], ["C", 0.8333, 0.0, 0.3754], ["C", 0.6667, 0.1667, 0.3754], ["C", 0.8333, 0.5, 0.3754], ["C", 0.0, 0.8333, 0.3754], ["C", 0.0, 0.3333, 0.3754], ["H", 0.1667, 0.6667, 0.3513], ["H", 0.3333, 0.0, 0.3513], ["H", 0.1667, 0.1667, 0.3513], ["H", 0.3333, 0.5, 0.3513], ["H", 0.5, 0.8333, 0.3513], ["H", 0.5, 0.3333, 0.3513], ["H", 0.6667, 0.6667, 0.3513], ["H", 0.8333, 0.0, 0.3513], ["H", 0.6667, 0.1667, 0.3513], ["H", 0.8333, 0.5, 0.3513], ["H", 0.0, 0.8333, 0.3513], ["H", 0.0, 0.3333, 0.3513], ["Si", 0.9995, 0.4975, 0.002], ["Si", 0.1702, 0.8356, 0.0014], ["Si", 0.0008, 0.9909, 0.9966], ["Si", 0.1669, 0.3403, 0.9982], ["Si", 0.3337, 0.6681, 0.0004], ["Si", 0.3349, 0.1669, 0.9997], ["Si", 0.4994, 0.5052, 0.9998], ["Si", 0.6687, 0.8363, 0.9997], ["Si", 0.501, 0.0024, 0.0002], ["Si", 0.6665, 0.3349, 0.0006], ["Si", 0.8365, 0.6649, 0.001], ["Si", 0.8344, 0.1648, 0.0002], ["C", 0.1677, 0.6672, 0.0147], ["C", 0.3361, 0.0023, 0.0146], ["C", 0.1656, 0.1668, 0.0106], ["C", 0.3337, 0.5018, 0.0146], ["C", 0.5014, 0.8357, 0.0137], ["C", 0.4999, 0.3365, 0.0134], ["C", 0.6698, 0.6692, 0.0133], ["C", 0.8372, 0.9988, 0.013], ["C", 0.6679, 0.1682, 0.0139], ["C", 0.8322, 0.498, 0.0146], ["C", 0.0013, 0.8314, 0.0149], ["C", 0.9989, 0.3306, 0.0147], ["Si", 0.167, 0.6667, 0.0568], ["Si", 0.334, 0.0004, 0.0568], ["Si", 0.1658, 0.1665, 0.0551], ["Si", 0.333, 0.5, 0.0565], ["Si", 0.5001, 0.8338, 0.0564], ["Si", 0.4996, 0.334, 0.0563], ["Si", 0.6674, 0.6675, 0.0563], ["Si", 0.8347, 0.9995, 0.0559], ["Si", 0.6669, 0.167, 0.0565], ["Si", 0.8328, 0.4993, 0.0569], ["Si", 0.9999, 0.8332, 0.0567], ["Si", 0.9999, 0.3323, 0.0566], ["C", 0.1667, 0.5, 0.0706], ["C", 0.3333, 0.8333, 0.0706], ["C", 0.1667, 1.0, 0.0706], ["C", 0.3333, 0.3333, 0.0706], ["C", 0.5, 0.6667, 0.0706], ["C", 0.5, 0.1667, 0.0706], ["C", 0.6667, 0.5, 0.0706], ["C", 0.8333, 0.8333, 0.0706], ["C", 0.6667, 1.0, 0.0706], ["C", 0.8333, 0.3333, 0.0706], ["C", 0.0, 0.6667, 0.0706], ["C", 0.0, 0.1667, 0.0706], ["Si", 0.1667, 0.5, 0.1132], ["Si", 0.3333, 0.8333, 0.1132], ["Si", 0.1667, 1.0, 0.1132], ["Si", 0.3333, 0.3333, 0.1132], ["Si", 0.5, 0.6667, 0.1132], ["Si", 0.5, 0.1667, 0.1132], ["Si", 0.6667, 0.5, 0.1132], ["Si", 0.8333, 0.8333, 0.1132], ["Si", 0.6667, 1.0, 0.1132], ["Si", 0.8333, 0.3333, 0.1132], ["Si", 0.0, 0.6667, 0.1132], ["Si", 0.0, 0.1667, 0.1132], ["C", 0.1667, 0.6667, 0.1274], ["C", 0.3333, 0.0, 0.1274], ["C", 0.1667, 0.1667, 0.1274], ["C", 0.3333, 0.5, 0.1274], ["C", 0.5, 0.8333, 0.1274], ["C", 0.5, 0.3333, 0.1274], ["C", 0.6667, 0.6667, 0.1274], ["C", 0.8333, 0.0, 0.1274], ["C", 0.6667, 0.1667, 0.1274], ["C", 0.8333, 0.5, 0.1274], ["C", 0.0, 0.8333, 0.1274], ["C", 0.0, 0.3333, 0.1274], ["Si", 0.1667, 0.6667, 0.1698], ["Si", 0.3333, 0.0, 0.1698], ["Si", 0.1667, 0.1667, 0.1698], ["Si", 0.3333, 0.5, 0.1698], ["Si", 0.5, 0.8333, 0.1698], ["Si", 0.5, 0.3333, 0.1698], ["Si", 0.6667, 0.6667, 0.1698], ["Si", 0.8333, 0.0, 0.1698], ["Si", 0.6667, 0.1667, 0.1698], ["Si", 0.8333, 0.5, 0.1698], ["Si", 0.0, 0.8333, 0.1698], ["Si", 0.0, 0.3333, 0.1698], ["C", 1.0, 0.5, 0.1838], ["C", 0.1667, 0.8333, 0.1838], ["C", 0.0, 0.0, 0.1838], ["C", 0.1667, 0.3333, 0.1838], ["C", 0.3333, 0.6667, 0.1838], ["C", 0.3333, 0.1667, 0.1838], ["C", 0.5, 0.5, 0.1838], ["C", 0.6667, 0.8333, 0.1838], ["C", 0.5, 1.0, 0.1838], ["C", 0.6667, 0.3333, 0.1838], ["C", 0.8333, 0.6667, 0.1838], ["C", 0.8333, 0.1667, 0.1838], ["Si", 1.0, 0.5, 0.2264], ["Si", 0.1667, 0.8333, 0.2264], ["Si", 0.0, 0.0, 0.2264], ["Si", 0.1667, 0.3333, 0.2264], ["Si", 0.3333, 0.6667, 0.2264], ["Si", 0.3333, 0.1667, 0.2264], ["Si", 0.5, 0.5, 0.2264], ["Si", 0.6667, 0.8333, 0.2264], ["Si", 0.5, 1.0, 0.2264], ["Si", 0.6667, 0.3333, 0.2264], ["Si", 0.8333, 0.6667, 0.2264], ["Si", 0.8333, 0.1667, 0.2264], ["C", 0.1667, 0.6667, 0.2405], ["C", 0.3333, 0.0, 0.2405], ["C", 0.1667, 0.1667, 0.2405], ["C", 0.3333, 0.5, 0.2405], ["C", 0.5, 0.8333, 0.2405], ["C", 0.5, 0.3333, 0.2405], ["C", 0.6667, 0.6667, 0.2405], ["C", 0.8333, 0.0, 0.2405], ["C", 0.6667, 0.1667, 0.2405], ["C", 0.8333, 0.5, 0.2405], ["C", 0.0, 0.8333, 0.2405], ["C", 0.0, 0.3333, 0.2405], ["H", 0.1667, 0.6667, 0.2646], ["H", 0.3333, 0.0, 0.2646], ["H", 0.1667, 0.1667, 0.2646], ["H", 0.3333, 0.5, 0.2646], ["H", 0.5, 0.8333, 0.2646], ["H", 0.5, 0.3333, 0.2646], ["H", 0.6667, 0.6667, 0.2646], ["H", 0.8333, 0.0, 0.2646], ["H", 0.6667, 0.1667, 0.2646], ["H", 0.8333, 0.5, 0.2646], ["H", 0.0, 0.8333, 0.2646], ["H", 0.0, 0.3333, 0.2646], ["Ta", 0.34, 0.306, 0.6808], ["O", 0.2009, 0.258, 0.8864], ["O", 0.087, 0.6636, 0.9228], ["O", 0.0105, 0.4876, 0.6523], ["O", 0.4037, 0.5329, 0.7162], ["O", 0.6584, 0.8423, 0.9624], ["O", 0.8722, 0.1104, 0.7001], ["O", 0.3174, 0.3925, 0.8344], ["Ta", 0.1131, 0.6992, 0.7733], ["Ta", 0.5016, 0.6661, 0.9337], ["O", 0.8401, 0.6553, 0.6508], ["O", 0.1755, 0.8474, 0.965], ["O", 0.3161, 0.1118, 0.7069], ["O", 0.9751, 0.9441, 0.7173], ["Ta", 0.0039, 0.2202, 0.8806], ["O", 0.8522, 0.6547, 0.9636], ["Ta", 0.7382, 0.4726, 0.778], ["O", 0.2328, 0.6102, 0.7718], ["O", 0.1671, 0.3756, 0.9627], ["O", 0.4767, 0.6852, 0.8169], ["Zr", 0.1947, 0.4247, 0.7407], ["O", 0.0737, 0.6895, 0.8129], ["O", 0.8744, 0.569, 0.8634], ["O", 0.5504, 0.4028, 0.7983], ["Ta", 0.8403, 0.9196, 0.688], ["O", 0.9351, 0.5684, 0.7586], ["O", 0.7404, 0.7044, 0.6961], ["O", 0.4996, 0.5296, 0.9635], ["Zr", 0.9799, 0.1709, 0.7969], ["Ta", 0.6818, 0.7716, 0.8055], ["O", 0.4952, 0.9907, 0.6518], ["O", 0.5986, 0.7358, 0.7648], ["O", 0.5331, 0.3636, 0.6992], ["Zr", 0.7593, 0.5161, 0.6842], ["O", 0.6536, 0.3304, 0.9625], ["O", 0.0987, 0.4626, 0.7029], ["O", 0.1373, 0.1263, 0.7845], ["O", 0.2088, 0.265, 0.7158], ["Ta", 0.3538, 0.2721, 0.7972], ["O", 0.6615, 0.8611, 0.6543], ["O", 0.0428, 0.373, 0.9096], ["O", 0.0133, 0.2658, 0.7552], ["O", 0.6344, 0.6404, 0.9104], ["O", 0.7742, 0.6705, 0.7947], ["O", 0.3564, 0.1801, 0.8358], ["Ta", 0.9205, 0.2943, 0.6858], ["Zr", 0.1692, 0.0583, 0.7395], ["O", 0.8583, 0.0641, 0.9034], ["O", 0.1928, 0.5815, 0.8464], ["Ta", 0.7051, 0.0216, 0.9311], ["O", 0.3817, 0.1835, 0.7622], ["O", 0.5676, 0.4629, 0.8671], ["Ta", 0.3824, 0.2975, 0.8695], ["O", 0.9956, 0.9482, 0.9606], ["Ta", 0.2787, 0.5301, 0.8155], ["O", 0.1565, 0.8033, 0.6526], ["O", 0.1791, 0.32, 0.6555], ["O", 0.9167, 0.7814, 0.9022], ["O", 0.6307, 0.8452, 0.7088], ["O", 0.6655, 0.2947, 0.7584], ["O", 0.0017, 0.4933, 0.966], ["O", 0.308, 0.7682, 0.7047], ["O", 0.4735, 0.4724, 0.6544], ["O", 0.8246, 0.4256, 0.8107], ["O", 0.3084, 0.4144, 0.779], ["O", 0.5113, 0.0202, 0.9623], ["Ta", 0.1391, 0.6582, 0.6802], ["O", 0.9623, 0.9759, 0.6536], ["O", 0.8374, 0.1953, 0.6499], ["O", 0.3573, 0.1624, 0.963], ["O", 0.7943, 0.9708, 0.7988], ["O", 0.7384, 0.7631, 0.8485], ["O", 0.0006, 0.1474, 0.8422], ["Ta", 0.7535, 0.6467, 0.8769], ["O", 0.6754, 0.5424, 0.7416], ["O", 0.5397, 0.0311, 0.7088], ["O", 0.3344, 0.6704, 0.9633], ["Ta", 0.493, 0.8726, 0.6838], ["O", 0.6453, 0.1447, 0.9147], ["O", 0.0599, 0.3886, 0.8094], ["Ta", 0.1471, 0.5203, 0.9365], ["Ta", 0.9755, 0.4951, 0.8396], ["O", 0.9176, 0.325, 0.8615], ["O", 0.8202, 0.146, 0.9636], ["Ta", 0.593, 0.6537, 0.7281], ["O", 0.4355, 0.2173, 0.9025], ["O", 0.5537, 0.85, 0.9142], ["O", 0.3377, 0.6888, 0.654], ["O", 0.3277, 0.5623, 0.9133], ["O", 0.3269, 0.1719, 0.6519], ["O", 0.7844, 0.3313, 0.7017], ["Ta", 0.0063, 0.7784, 0.9393], ["Ta", 0.5139, 0.1825, 0.9389], ["O", 0.1704, 0.8815, 0.7568], ["O", 0.9788, 0.6365, 0.6994], ["Zr", 0.5261, 0.1991, 0.7244], ["O", 0.6813, 0.3625, 0.6514]]}, "definitions": "The barrier for holes is the channel's valence edge less the insulator's, and that for electrons is the insulator's conduction edge less the channel's. By our own rule, the glass's valence edge passes over one filled level for every 20 anions, which in oxides usually puts it 0.2 to 0.7 eV under the highest, and with nitrogen can put it further. Its conduction edge passes over up to as many empty levels that are spread over fewer than ten atoms.", "run_times": ["r²SCAN and HSE06 on the channel's crystal (8 atoms): 8 s on 16 vCPUs (Intel Xeon).", "melt, quench and vibrations of the glass with PET-MAD, 6 runs (102 atoms): 1,715 to 2,335 s each on 4 vCPUs (AMD EPYC).", "r²SCAN relaxation of the glass in the DFT code, 6 runs (102 atoms): 155 to 706 s each on 16 vCPUs (AMD EPYC, Intel Xeon).", "levels of the glass in the DFT code, once with HSE06 and twice with dielectric-dependent PBE0, 6 runs (102 atoms): 249 to 494 s each on 16 vCPUs (AMD EPYC, Intel Xeon).", "melt and quench of the insulator on the channel with PET-MAD, 10 runs (265 atoms): 671 to 2,036 s each on 16 vCPUs (AMD EPYC, Intel Xeon).", "r²SCAN relaxation of the stack in the DFT code, 10 runs (361 atoms): 168 to 348 s each on 16 vCPUs (AMD EPYC, Intel Xeon)."]}